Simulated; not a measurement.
{"formula": "Ca2ZnAl2", "space_group": "C2/m", "property": "orbital make-up of the electronic states", "method": {"name": "r²SCAN, with Löwdin's projections of the states", "program": "our DFT code", "known_error": "In our tests on 61 crystals, our DFT code and VASP agreed within 0.05 eV on a centre and 1 point on a share nine times in ten, but another choice of orbitals often changes a share by 10 to 60% of itself, and typically moves a centre by 0.1 eV, or by 0.3 for an early metal's d and 0.7 for a metal's p."}, "notes": ["Our DFT code projects the states on free atoms' orbitals, made orthogonal by Löwdin's method, and our own script averages over energy, so counts and shares are approximate.", "A shell's centre is the mean energy of the middle 80% of its filled states, over all its element's atoms, and its marks are the means around their 10% and 90% points. Its count includes its share of the bonds, so a formally empty shell has one too.", "In our tests against measurement (in arXiv:1505.05245 and arXiv:2007.11150), r²SCAN put the d states of Zn and Cd 1.6 to 3.2 eV too high.", "Energies are from the Fermi level, and states are counted down to −17 eV. A shell may have gaps between its marks, so its centre is a mean and needn't be a level. Weight in a distant band can pull a mark far out, and the centre too.", "Densities of states are of both spins, and are converged to about 5%, except beside narrow peaks and in dips. Those at the Fermi level are averaged over about 0.1 eV, so beside a steep edge they take in its tail.", "The rest of the states lies in shells that aren't named, such as most elements' outer s, or in no orbital, as between the atoms. Most metals' empty p shells aren't projected on, so their neighbours' counts and shares take in part of that weight.", "The empty d shell of Ca is projected on for the shares, and not for the counts.", "The d shell of Ca is wide enough to take in part of the neighbours' states, so its weight at the Fermi level can be too high."], "values": {"filled_shells": {"Zn 3d": {"electrons_per_atom": 10.0, "centre_eV": -7.32, "lower_mark_eV": -7.4, "upper_mark_eV": -7.2}, "Al 3p": {"electrons_per_atom": 3.1, "centre_eV": -1.76, "lower_mark_eV": -5.0, "upper_mark_eV": -0.3}}, "states_at_the_fermi_level_per_eV_per_atom": 0.6, "mean_states_per_eV_per_atom_in_ranges_from_the_fermi_level": {"−1.5 to 0 eV": 0.58, "−0.3 to 0 eV": 0.61, "0 to 0.3 eV": 0.58, "0 to 1.5 eV": 0.49}, "shares_at_the_fermi_level_percent": {"Al 3p": 53, "Ca 3d": 34, "the rest": 13}, "states_at_the_fermi_level_per_eV_per_atom_of_its_element": {"Ca 3d": 0.52, "Zn 3d": 0.012, "Al 3p": 0.8}}, "structure": {"cell": {"a": 10.937, "b": 4.529, "c": 11.02, "beta": 117.88}, "sites": [["Ca", "4i", 0.0128, 0, 0.3341], ["Ca", "4i", 0.1931, 0, 0.1079], ["Zn", "4i", 0.2748, 0, 0.6515], ["Al", "4i", 0.3554, 0, 0.4412], ["Al", "4i", 0.4929, 0, 0.1176]], "relaxed_in": "r²SCAN", "starting_structure": "a calculated one from the Alexandria database"}, "ground_state": {"method": "r²SCAN", "program": "our DFT code", "energy_above_hull_meV_per_atom": 45, "magnetic_order": "none"}, "notes_on_the_results": {"notes": ["Within 1.5 eV of the Fermi level the density of states, per eV and atom and averaged over about 0.1 eV, is highest (0.66) at −0.65 eV. It stays above half of that from −2.03 to +0.42 eV, which reaches beyond those 1.5 eV. Within 1.5 eV of the Fermi level it is lowest (0.28) at +0.70 eV."]}, "run_times": {"this_property": ["Our DFT code, r²SCAN single point with density of states, 2 runs (10 atoms, 9×9×9 k-mesh, 16×16×16 k-mesh for the density of states): 62 to 63 s each on 16 vCPUs (AMD EPYC).", "Of these, the runs added for the analysis of the shells (methods run: r²SCAN) used 17 vCPU-minutes.", "Of these, the runs added for the analysis of the Fermi level (methods run: r²SCAN) used 17 vCPU-minutes.", "A calculation may also rest on runs that weren't added for it."]}}